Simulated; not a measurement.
{"formula": "Y3AlO6", "space_group": "R-3", "property": "infrared spectrum", "method": {"name": "r²SCAN, from the harmonic vibrations at Γ and the Born charges", "program": "dft", "known_error": "In our tests of r²SCAN on 200 measured infrared and Raman lines of 41 crystals, half of the frequencies were within 1.6% and nine in ten within 7%, soft ones worst, but no intensity was compared with a measurement."}, "notes": ["By symmetry, the optical modes are 9Ag + 9Eg, seen in Raman spectra alone; and 10Au + 10Eu, seen in infrared spectra alone.", "The lines are at their harmonic, transverse frequencies. Stability away from Γ wasn't calculated. Only some are described one by one, mostly the strongest. Intensities are areas, averaged over directions and for a mole of the formula as it's written. A relative one has the largest as 100, and is null where symmetry forbids the line. Brackets give the direction of the field that is absorbed. Only the main shares of the kinetic energy are given. A line with no motion named may still stretch bonds.", "The remaining notes are on the crystal's structure and ground state.", "The gap in r²SCAN is typically 20 to 30% too narrow, by our tests."], "caution": "Some of these results are doubtful; see the notes after them.", "structure": {"cell": {"a": 9.245, "c": 10.577}, "sites": [["Y", "18f", 0.0419, 0.2681, 0.2024], ["Al", "3a", 0, 0, 0], ["Al", "3b", 0, 0, 0.5], ["O", "18f", 0.0273, 0.1809, 0.8911], ["O", "18f", 0.0284, 0.1955, 0.4033]], "relaxed_in": "r²SCAN", "starting_structure": "a calculated one from the Materials Project"}, "values": {"infrared_active_lines": 20, "strongest_line_cm-1": 348, "its_intensity_km_per_mol": 1502, "total_intensity_km_per_mol": 8427, "highest_polar_longitudinal_frequency_cm-1": 678, "lines": [{"frequency_cm-1": 121, "symmetry": "Eu (⊥ c)", "relative_intensity": 0, "raman_active": false, "kinetic_energy": "Y 83%"}, {"frequency_cm-1": 294, "symmetry": "Au (∥ c)", "relative_intensity": 41, "raman_active": false, "kinetic_energy": "O 55%, Y 44%"}, {"frequency_cm-1": 299, "symmetry": "Eu (⊥ c)", "relative_intensity": 94, "raman_active": false, "kinetic_energy": "O 60%, Y 27%", "motion": "shifts AlO₆ groups"}, {"frequency_cm-1": 314, "symmetry": "Eu (⊥ c)", "relative_intensity": 22, "raman_active": false, "kinetic_energy": "O 54%, Al 33%", "motion": "shifts AlO₆ groups"}, {"frequency_cm-1": 348, "symmetry": "Eu (⊥ c)", "relative_intensity": 100, "raman_active": false, "kinetic_energy": "O 83%", "motion": "stretches Y–O"}, {"frequency_cm-1": 380, "symmetry": "Au (∥ c)", "relative_intensity": 49, "raman_active": false, "kinetic_energy": "O 86%", "motion": "stretches Y–O"}, {"frequency_cm-1": 412, "symmetry": "Eu (⊥ c)", "relative_intensity": 61, "raman_active": false, "kinetic_energy": "O 62%, Al 32%", "motion": "bends AlO₆ groups"}, {"frequency_cm-1": 439, "symmetry": "Au (∥ c)", "relative_intensity": 61, "raman_active": false, "kinetic_energy": "Al 54%, O 40%"}, {"frequency_cm-1": 459, "symmetry": "Eu (⊥ c)", "relative_intensity": 91, "raman_active": false, "kinetic_energy": "O 52%, Al 46%", "motion": "stretches Al–O antisymmetrically"}, {"frequency_cm-1": 637, "symmetry": "Ag", "relative_intensity": null, "raman_active": true, "kinetic_energy": "O 98%", "motion": "stretches Al–O symmetrically"}], "all_absorbing_lines_cm-1": [121, 136, 196, 215, 277, 294, 299, 314, 348, 380, 388, 412, 413, 426, 439, 459, 494, 534, 590, 617], "their_relative_intensities": [0, 1, 0, 5, 3, 41, 94, 22, 100, 49, 7, 61, 6, 4, 61, 91, 6, 4, 2, 3]}, "ground_state": {"method": "r²SCAN", "program": "dft", "energy_above_hull_meV_per_atom": 59, "magnetic_order": "none"}, "notes_on_the_results": {"notes": ["The second strongest line, at 299 cm⁻¹, is 94% as strong as the strongest, so a small error could make them change places.", "The Born charges, as means over directions and each element's atoms, are 3.60 for Y, 3.15 for Al and −2.32 for O.", "The remaining notes are on the crystal's structure and ground state.", "Another structure of this formula, one from the Materials Project in space group Cmc2_1, lies 43 meV per atom below the crystal."]}, "run_times": {"this_property": ["r²SCAN DFPT Γ-point phonons, permittivity and Born charges with their ground state (20 atoms, 54 k-points): 6.5 min on 16 vCPUs (Intel Xeon)."]}}